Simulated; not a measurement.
{"formula": "LuNi2B2C", "space_group": "I4/mmm", "property": "the elastic constants, and the bulk, shear and Young's moduli", "method": {"name": "small strains, starting from the crystal as relaxed in optB88-vdW", "program": "VASP 6.6.1", "run_in": "optB88-vdW", "as_run": ["VASP strained the relaxed crystal, in optB88-vdW."], "in_general": "The cell is strained slightly along each independent direction, its atoms are relaxed, and the elastic constants are read from the stresses, in the ground state's own method and magnetic order. The moduli are Hill's means for a dense polycrystal at 0 K. They say how a perfect crystal gives at first, and nothing of when it yields or breaks. Our DFT code, VASP or ABINIT gives the forces and stresses, and our own scripts fit the constants to them. Outside our DFT code they also relax the atoms, and they correct VASP's stress for its cutoff."}, "notes": ["VASP strained the relaxed crystal, in optB88-vdW."], "values": {"bulk_modulus_in_GPa": 190, "shear_modulus_in_GPa": 74, "Young's_modulus_in_GPa": 197}, "structure": {"cell": {"a": 3.47, "c": 10.552}, "sites": [["Lu", "2a", 0, 0, 0], ["Ni", "4d", 0, 0.5, 0.25], ["B", "4e", 0, 0, 0.3592], ["C", "2b", 0, 0, 0.5]], "relaxed_in": "optB88-vdW", "starting_structure": "a calculated one from the Materials Project"}, "notes_on_the_results": {"notes": ["Elastic constants in GPa (atoms relaxed under strains of about 2%, x along a and y in the plane of a and b): C₁₁ = 277, C₁₂ = 162, C₁₃ = 132, C₃₃ = 305, C₄₄ = 55.4, C₆₆ = 139.", "A polycrystal, by Hill's mean: bulk modulus 190 GPa, shear modulus 74.0 GPa, Young's modulus 197 GPa, Poisson's ratio 0.33."]}, "run_times": {"this_calculation": ["The learned potential PET-OMat, finite-difference Hessian to precondition DFT's relaxation, 4 runs (6 atoms): 8 to 9 s each on 4 vCPUs (Intel Xeon), summing to 34 s.", "VASP, optB88-vdW relaxation in a fixed cell for the elastic constants, 4 runs (6 atoms, 20×20×20 k-mesh): from 36 min (3 steps) to 2.0 h (5 steps) on 16 vCPUs, summing to 4.4 h.", "Together these used 71 vCPU-hours."]}}